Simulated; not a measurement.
{"formula": "Hf3Mn2Ni", "space_group": "P4/mmm", "property": "Bader charges", "method": {"name": "r²SCAN, with Bader's analysis of the density", "program": "our DFT code", "known_error": "In our tests on over 100 crystals, our DFT code's and VASP's mean charges of an element differed by 0.01 e in the median, and by about 0.3 e at most, in perchlorates, where our DFT code's match a calculation with all the electrons."}, "notes": ["A Bader charge is not an oxidation state: in a salt it's usually smaller, and in an alloy it also counts how the atoms share the space.", "Our own script averages the atoms' charges, and gives any maximum of the density on a bond between two like atoms of a non-metal or metalloid to those atoms.", "Electrons between the atoms, as in an electride, count as an atom's unless the density has a maximum there.", "The values leave out spin–orbit coupling."], "caution": "The crystal's structure or ground state is in some doubt; see the notes after the results.", "structure": {"cell": {"a": 3.163, "c": 9.352}, "sites": [["Hf", "1a", 0, 0, 0], ["Hf", "2g", 0, 0, 0.328], ["Mn", "2h", 0.5, 0.5, 0.1734], ["Ni", "1d", 0.5, 0.5, 0.5]], "relaxed_in": "r²SCAN", "starting_structure": "a calculated one from the Alexandria database"}, "values": {"mean_charges_e": {"Hf": 1.2, "Mn": -1.16, "Ni": -1.28}, "mean_basin_volumes_Å3": {"Hf": 14.2, "Mn": 16.8, "Ni": 17.3}}, "ground_state": {"method": "r²SCAN", "program": "our DFT code", "energy_above_hull_meV_per_atom": 112, "magnetic_order": "ferromagnetic", "kind_of_order_is_decided_in_this_method": false}, "notes_on_the_results": {"notes": ["The remaining notes are on the crystal's structure and ground state.", "The magnetic order is undecided, since the lowest states are too close to rank with confidence. DFT often gives a metal weak moments that the real one lacks, so this one's may not be real."]}, "run_times": {"this_property": ["Our DFT code, r²SCAN single point with Bader charges (6 atoms, 968 k-points, spin-polarised): 2.3 min on 4 vCPUs (AMD EPYC)."]}}